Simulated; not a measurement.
{"formula": "RbBiSeS", "space_group": "R3m", "property": "orbital make-up of the electronic states", "method": {"name": "r²SCAN+rVV10, with Löwdin's projections of the states", "program": "our DFT code", "known_error": "In our tests on 61 crystals, our DFT code and VASP agreed within 0.05 eV on a centre and 1 point on a share nine times in ten, but another choice of orbitals often changes a share by 10 to 60% of itself, and typically moves a centre by 0.1 eV, or by 0.3 for an early metal's d and 0.7 for a metal's p."}, "notes": ["Our DFT code projects the states on free atoms' orbitals, made orthogonal by Löwdin's method, and our own script averages over energy, so counts and shares are approximate.", "A shell's centre is the mean energy of the middle 80% of its filled states, over all its element's atoms, and its marks are the means around their 10% and 90% points. Its count includes its share of the bonds, so a formally empty shell has one too.", "Energies are from the valence-band top, and states are counted down to −17 eV. A shell may have gaps between its marks, so its centre is a mean and needn't be a level. Weight in a distant band can pull a mark far out, and the centre too.", "The shares of the highest filled and the lowest empty state are means over any states that are degenerate with them. Those within 0.3 eV can differ, since a flatter band nearby can outweigh that state.", "The rest of the states lies in shells that aren't named, such as most elements' outer s, or in no orbital, as between the atoms. Most metals' empty p shells aren't projected on, so their neighbours' counts and shares take in part of that weight.", "These states are calculated without spin–orbit coupling, which would split Bi 6p, Rb 4p and Se 4p.", "The remaining notes are on the crystal's structure and ground state.", "Without spin–orbit coupling, the gap in r²SCAN+rVV10 of a compound of Pb, Bi or Po can be far wider than the real one, as it is in PbTe and Bi₂Te₃.", "With spin–orbit coupling a gap in r²SCAN+rVV10 is usually too narrow, so it needn't be nearer the real one than the gap without."], "values": {"filled_shells": {"Rb 4p": {"electrons_per_atom": 6.0, "centre_eV": -10.44, "lower_mark_eV": -10.8, "upper_mark_eV": -10.2}, "Bi 6s": {"electrons_per_atom": 2.0, "centre_eV": -9.54, "lower_mark_eV": -12.8, "upper_mark_eV": -2.7}, "Bi 6p": {"electrons_per_atom": 2.2, "centre_eV": null, "lower_mark_eV": null, "upper_mark_eV": -1.8}, "Se 4p": {"electrons_per_atom": 4.8, "centre_eV": -1.41, "lower_mark_eV": -3.8, "upper_mark_eV": -0.2}, "S 3p": {"electrons_per_atom": 4.9, "centre_eV": -1.6, "lower_mark_eV": -3.8, "upper_mark_eV": -0.3}}, "shares_within_0.3_eV_of_the_valence_band_top_percent": {"Se 4p": 43, "S 3p": 41, "Bi 6s": 12, "Bi 6p": 1, "the rest": 3}, "shares_within_0.3_eV_of_the_conduction_band_bottom_percent": {"Bi 6p": 67, "Se 4p": 6, "S 3p": 3, "the rest": 24}, "shares_of_the_highest_filled_state_percent": {"Se 4p": 44, "S 3p": 42, "Bi 6s": 12, "the rest": 2}, "shares_of_the_lowest_empty_state_percent": {"Bi 6p": 68, "Se 4p": 2, "the rest": 30}}, "structure": {"cell": {"a": 4.206, "c": 23.455}, "sites": [["Rb", "3a", 0, 0, 0], ["Bi", "3a", 0, 0, 0.4933], ["Se", "3a", 0, 0, 0.2311], ["S", "3a", 0, 0, 0.7614]], "relaxed_in": "r²SCAN+rVV10", "starting_structure": "a calculated one from the Open Quantum Materials Database"}, "ground_state": {"method": "r²SCAN+rVV10", "program": "our DFT code", "energy_above_hull_meV_per_atom": 3, "magnetic_order": "none"}, "notes_on_the_results": {"notes": ["Part of Bi 6p lies far down, among the s bands, which pull its lower mark down to −10.6 eV, and can pull its centre too, which comes out at −3.49 eV, so neither is given as a value.", "The highest energy at which Rb 4p holds most of the states is −10.08 eV, with no empty range between that and the next filled states."]}, "run_times": {"this_property": ["Our DFT code, r²SCAN+rVV10 single point with density of states (4 atoms, 7×7×7 k-mesh, 16×16×16 k-mesh for the density of states): 26 s on 16 vCPUs (Intel Xeon)."]}}